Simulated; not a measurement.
{"formula": "CaCuMnSe3", "space_group": "P2_1/m", "property": "orbital make-up of the electronic states", "method": {"name": "r²SCAN, with Löwdin's projections of the states", "program": "our DFT code", "known_error": "In our tests on 61 crystals, our DFT code and VASP agreed within 0.05 eV on a centre and 1 point on a share nine times in ten, but another choice of orbitals often changes a share by 10 to 60% of itself, and typically moves a centre by 0.1 eV, or by 0.3 for an early metal's d and 0.7 for a metal's p."}, "notes": ["Our DFT code projects the states on free atoms' orbitals, made orthogonal by Löwdin's method, and our own script averages over energy, so counts and shares are approximate.", "A shell's centre is the mean energy of the middle 80% of its filled states, over all its element's atoms, and its marks are the means around their 10% and 90% points. Its count includes its share of the bonds, so a formally empty shell has one too.", "Energies are from the Fermi level, and states are counted down to −12 eV, or −17 for Se 4p. A shell may have gaps between its marks, so its centre is a mean and needn't be a level. Weight in a distant band can pull a mark far out, and the centre too.", "Densities of states are of both spins, and are converged to about 5%, except beside narrow peaks and in dips. Those at the Fermi level are averaged over about 0.1 eV, so beside a steep edge they take in its tail.", "The rest of the states lies in shells that aren't named, such as most elements' outer s, or in no orbital, as between the atoms. Most metals' empty p shells aren't projected on, so their neighbours' counts and shares take in part of that weight.", "The empty d shell of Ca is projected on for the shares, and not for the counts.", "The d shell of Ca is wide enough to take in part of the neighbours' states, so its weight at the Fermi level can be too high.", "These states are calculated without spin–orbit coupling, which would split Se 4p.", "The remaining notes are on the crystal's structure and ground state.", "Without a U, r²SCAN can turn an insulating sulfide or selenide with moments into a metal, as r²SCAN did GaV₄S₈ in our tests, though most such metals had no gap in HSE06 either.", "r²SCAN can give a metal moments that are too large, or that the real one lacks, and can choose the wrong order."], "structure": {"cell": {"a": 7.873, "b": 3.892, "c": 8.577, "beta": 103.82}, "sites": [["Ca", "2e", 0.1907, 0.25, 0.2379], ["Cu", "2e", 0.0789, 0.25, 0.582], ["Mn", "2e", 0.672, 0.25, 0.1563], ["Se", "2e", 0.1034, 0.25, 0.8697], ["Se", "2e", 0.5632, 0.25, 0.8487], ["Se", "2e", 0.7532, 0.25, 0.4693]], "relaxed_in": "r²SCAN", "starting_structure": "a calculated one from the Alexandria database"}, "values": {"filled_shells": {"Cu 3d": {"electrons_per_atom": 9.7, "centre_eV": -2.41, "lower_mark_eV": -3.9, "upper_mark_eV": -1.0}, "Mn 3d": {"electrons_per_atom": 5.3, "centre_eV": -3.31, "lower_mark_eV": -4.4, "upper_mark_eV": -1.5}, "Se 4p": {"electrons_per_atom": 5.0, "centre_eV": -2.96, "lower_mark_eV": -5.0, "upper_mark_eV": -0.7}}, "states_at_the_fermi_level_per_eV_per_atom": 0.5, "mean_states_per_eV_per_atom_in_ranges_from_the_fermi_level": {"−1.5 to 0 eV": 0.7, "−0.3 to 0 eV": 0.53, "0 to 0.3 eV": 0.47, "0 to 1.5 eV": 0.12}, "shares_at_the_fermi_level_percent": {"Se 4p": 62, "Mn 3d": 16, "Cu 3d": 13, "Ca 3d": 5, "the rest": 4}, "states_at_the_fermi_level_per_eV_per_atom_of_its_element": {"Ca 3d": 0.15, "Cu 3d": 0.39, "Mn 3d": 0.48, "Se 4p": 0.62}}, "ground_state": {"method": "r²SCAN", "program": "our DFT code", "energy_above_hull_meV_per_atom": 85, "magnetic_order": "ferromagnetic"}, "notes_on_the_results": {"notes": ["Within 1.5 eV of the Fermi level the density of states, per eV and atom and averaged over about 0.1 eV, is highest (1.00) at −1.10 eV. Unaveraged, it is under 0.002, as in a gap or a very light band, from about +0.47 to +1.17 eV."]}, "run_times": {"this_property": ["Our DFT code, r²SCAN single point with density of states, 2 runs (12 atoms, 225 k-points, 1,224-point k-mesh for the density of states, spin-polarised): 1.8 to 2.2 min each on 16 vCPUs (AMD EPYC).", "Of these, the runs added for the analysis of the shells (methods run: r²SCAN) used 36 vCPU-minutes.", "Of these, the runs added for the analysis of the Fermi level (methods run: r²SCAN) used 29 vCPU-minutes.", "A calculation may also rest on runs that weren't added for it."]}}